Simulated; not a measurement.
{"series": "dissociative adsorption, as the cover of the other sites changes (reaction: Si₂H₆(g) → Si₂H₅* + H*; crystal: Si; face: (001)-2×1 with rebonded SB steps; at the two atoms of the upper terrace's last dimer (bare Si and bare Si))", "what_changes": "the cover of the other sites", "about": "These values are gathered from the members' own records, and the series may have further members that aren't given here. A pair of members is compared in the methods that have both. The methods disagree on it if two put it in opposite orders, each by more than any stated margin, and it's otherwise too close to tell if one is within that margin. Signs are counted likewise. A percentage is null where the mean size is within the margin. Agreement between methods doesn't show that they're right.", "quantities": [{"quantity": "the barrier from the lowest earlier minimum on the surface to the saddle, in eV", "methods_and_checks": [{"for": ["H"], "about": "Plane-wave PAW DFT on slabs in the DFT code, with no zero-point terms. A learned potential proposed the structures, r²SCAN+rVV10 converged them, and any other method is a single point on those. This sort of step missed our check against measurements. Against 3 measured activation energies of hydrides' and HCl's sticking on Si(001) and Ge(001), with zero-point terms added and the lowest of our mechanisms for each, r²SCAN+rVV10 was off by 0.33 eV on average (98% of their mean size), and too low in each. On the same structures the error was 0.26 eV (77%) in HSE06-D3(BJ), 0.21 eV (62%) in rev-vdW-DF2, 0.19 eV (57%) in RPBE. An apparent activation energy of sticking is only a rough measure of the saddle's energy from the gas. RPBE has no dispersion term, so can put a state that dispersion binds, as it does a large adsorbed molecule, far too high. The methods' agreement is therefore also counted without it. A value “on a cluster” is a hybrid's on the slab, corrected to the named method on a cluster that is cut from it, and so isn't independent of that hybrid's."}, {"for": ["none"], "about": "Plane-wave PAW DFT on slabs in the DFT code, with no zero-point terms. A learned potential proposed the structures, r²SCAN+rVV10 converged them, and any other method is a single point on those. This sort of step missed our check against measurements. Against 3 measured activation energies of hydrides' and HCl's sticking on Si(001) and Ge(001), with zero-point terms added and the lowest of our mechanisms for each, r²SCAN+rVV10 was off by 0.33 eV on average (98% of their mean size), and too low in each. On the same structures the error was 0.26 eV (77%) in HSE06-D3(BJ), 0.21 eV (62%) in rev-vdW-DF2, 0.19 eV (57%) in RPBE. An apparent activation energy of sticking is only a rough measure of the saddle's energy from the gas. RPBE has no dispersion term, so can put a state that dispersion binds, as it does a large adsorbed molecule, far too high. The methods' agreement is therefore also counted without it."}], "members": [{"member": "H", "note": "Its own record lists a doubt. In one of its states a bare dimer is flat, and the methods disagree on what that costs.", "r²SCAN+rVV10": 0.12, "HSE06-D3(BJ)": 0.14, "rev-vdW-DF2": 0.17, "RPBE": 0.09}, {"member": "none", "note": "Its own record lists a doubt.", "r²SCAN+rVV10": 0.34, "HSE06-D3(BJ)": 0.34, "rev-vdW-DF2": 0.37, "RPBE": 0.12}], "agreement": {"margin": 0.03, "all methods but RPBE": {"on_each_member's_sign": {"agree": 2, "disagree": 0}, "on_each_pair's_order": {"agree": 1, "disagree": 0}}, "all methods": {"on_each_member's_sign": {"agree": 2, "disagree": 0}, "on_each_pair's_order": {"agree": 0, "disagree": 0, "too_close_to_tell": 1}}, "HSE06-D3(BJ) against r²SCAN+rVV10": {"on_each_member's_sign": {"agree": 2, "disagree": 0}, "on_each_pair's_order": {"agree": 1, "disagree": 0}, "mean_difference": 0.01, "mean_absolute_difference_as_percent_of_the_mean_size": 4.3, "mean_absolute_difference_in_changes_between_members_as_percent_of_their_mean_size": 9.1}, "rev-vdW-DF2 against r²SCAN+rVV10": {"on_each_member's_sign": {"agree": 2, "disagree": 0}, "on_each_pair's_order": {"agree": 1, "disagree": 0}, "mean_difference": 0.04, "mean_absolute_difference_as_percent_of_the_mean_size": 17.4, "mean_absolute_difference_in_changes_between_members_as_percent_of_their_mean_size": 9.1}, "RPBE against r²SCAN+rVV10": {"on_each_member's_sign": {"agree": 2, "disagree": 0}, "on_each_pair's_order": {"agree": 0, "disagree": 0, "too_close_to_tell": 1}, "mean_difference": -0.125, "mean_absolute_difference_as_percent_of_the_mean_size": 54.3, "mean_absolute_difference_in_changes_between_members_as_percent_of_their_mean_size": 86.4}}}, {"quantity": "the largest rise on the whole way from the reactants to the products, any desorption included, in eV", "methods_and_checks": [{"for": ["H"], "about": "Plane-wave PAW DFT on slabs in the DFT code, with no zero-point terms. A learned potential proposed the structures, r²SCAN+rVV10 converged them, and any other method is a single point on those. This sort of step missed our check against measurements. Against 3 measured activation energies of hydrides' and HCl's sticking on Si(001) and Ge(001), with zero-point terms added and the lowest of our mechanisms for each, r²SCAN+rVV10 was off by 0.33 eV on average (98% of their mean size), and too low in each. On the same structures the error was 0.26 eV (77%) in HSE06-D3(BJ), 0.21 eV (62%) in rev-vdW-DF2, 0.19 eV (57%) in RPBE. An apparent activation energy of sticking is only a rough measure of the saddle's energy from the gas. RPBE has no dispersion term, so can put a state that dispersion binds, as it does a large adsorbed molecule, far too high. The methods' agreement is therefore also counted without it. A value “on a cluster” is a hybrid's on the slab, corrected to the named method on a cluster that is cut from it, and so isn't independent of that hybrid's."}, {"for": ["none"], "about": "Plane-wave PAW DFT on slabs in the DFT code, with no zero-point terms. A learned potential proposed the structures, r²SCAN+rVV10 converged them, and any other method is a single point on those. This sort of step missed our check against measurements. Against 3 measured activation energies of hydrides' and HCl's sticking on Si(001) and Ge(001), with zero-point terms added and the lowest of our mechanisms for each, r²SCAN+rVV10 was off by 0.33 eV on average (98% of their mean size), and too low in each. On the same structures the error was 0.26 eV (77%) in HSE06-D3(BJ), 0.21 eV (62%) in rev-vdW-DF2, 0.19 eV (57%) in RPBE. An apparent activation energy of sticking is only a rough measure of the saddle's energy from the gas. RPBE has no dispersion term, so can put a state that dispersion binds, as it does a large adsorbed molecule, far too high. The methods' agreement is therefore also counted without it."}], "members": [{"member": "H", "note": "Its own record lists a doubt. In one of its states a bare dimer is flat, and the methods disagree on what that costs.", "r²SCAN+rVV10": 0.12, "HSE06-D3(BJ)": 0.14, "rev-vdW-DF2": 0.17, "RPBE": 0.31}, {"member": "none", "note": "Its own record lists a doubt.", "r²SCAN+rVV10": 0.34, "HSE06-D3(BJ)": 0.34, "rev-vdW-DF2": 0.37, "RPBE": 0.21}], "agreement": {"margin": 0.03, "all methods but RPBE": {"on_each_member's_sign": {"agree": 2, "disagree": 0}, "on_each_pair's_order": {"agree": 1, "disagree": 0}}, "all methods": {"on_each_member's_sign": {"agree": 2, "disagree": 0}, "on_each_pair's_order": {"agree": 0, "disagree": 1}}, "HSE06-D3(BJ) against r²SCAN+rVV10": {"on_each_member's_sign": {"agree": 2, "disagree": 0}, "on_each_pair's_order": {"agree": 1, "disagree": 0}, "mean_difference": 0.01, "mean_absolute_difference_as_percent_of_the_mean_size": 4.3, "mean_absolute_difference_in_changes_between_members_as_percent_of_their_mean_size": 9.1}, "rev-vdW-DF2 against r²SCAN+rVV10": {"on_each_member's_sign": {"agree": 2, "disagree": 0}, "on_each_pair's_order": {"agree": 1, "disagree": 0}, "mean_difference": 0.04, "mean_absolute_difference_as_percent_of_the_mean_size": 17.4, "mean_absolute_difference_in_changes_between_members_as_percent_of_their_mean_size": 9.1}, "RPBE against r²SCAN+rVV10": {"on_each_member's_sign": {"agree": 2, "disagree": 0}, "on_each_pair's_order": {"agree": 0, "disagree": 1}, "mean_difference": 0.03, "mean_absolute_difference_as_percent_of_the_mean_size": 69.6, "mean_absolute_difference_in_changes_between_members_as_percent_of_their_mean_size": 145.5}}}, {"quantity": "the saddle's energy from the gas, in eV", "methods_and_checks": [{"for": ["H"], "about": "Plane-wave PAW DFT on slabs in the DFT code, with no zero-point terms. A learned potential proposed the structures, r²SCAN+rVV10 converged them, and any other method is a single point on those. This sort of step missed our check against measurements. Against 3 measured activation energies of hydrides' and HCl's sticking on Si(001) and Ge(001), with zero-point terms added and the lowest of our mechanisms for each, r²SCAN+rVV10 was off by 0.33 eV on average (98% of their mean size), and too low in each. On the same structures the error was 0.26 eV (77%) in HSE06-D3(BJ), 0.21 eV (62%) in rev-vdW-DF2, 0.19 eV (57%) in RPBE. An apparent activation energy of sticking is only a rough measure of the saddle's energy from the gas. RPBE has no dispersion term, so can put a state that dispersion binds, as it does a large adsorbed molecule, far too high. The methods' agreement is therefore also counted without it. A value “on a cluster” is a hybrid's on the slab, corrected to the named method on a cluster that is cut from it, and so isn't independent of that hybrid's."}, {"for": ["none"], "about": "Plane-wave PAW DFT on slabs in the DFT code, with no zero-point terms. A learned potential proposed the structures, r²SCAN+rVV10 converged them, and any other method is a single point on those. This sort of step missed our check against measurements. Against 3 measured activation energies of hydrides' and HCl's sticking on Si(001) and Ge(001), with zero-point terms added and the lowest of our mechanisms for each, r²SCAN+rVV10 was off by 0.33 eV on average (98% of their mean size), and too low in each. On the same structures the error was 0.26 eV (77%) in HSE06-D3(BJ), 0.21 eV (62%) in rev-vdW-DF2, 0.19 eV (57%) in RPBE. An apparent activation energy of sticking is only a rough measure of the saddle's energy from the gas. RPBE has no dispersion term, so can put a state that dispersion binds, as it does a large adsorbed molecule, far too high. The methods' agreement is therefore also counted without it."}], "members": [{"member": "H", "note": "Its own record lists a doubt. In one of its states a bare dimer is flat, and the methods disagree on what that costs.", "r²SCAN+rVV10": -0.24, "CCSD(T) on a cluster": -0.07, "HSE06-D3(BJ)": -0.41, "rev-vdW-DF2": -0.2, "RPBE": 0.23, "ωB97M-V on a cluster": -0.27}, {"member": "none", "note": "Its own record lists a doubt.", "r²SCAN+rVV10": -0.29, "HSE06-D3(BJ)": -0.49, "rev-vdW-DF2": -0.23, "RPBE": 0.21}], "agreement": {"margin": 0.03, "all methods but CCSD(T) on a cluster and RPBE and ωB97M-V on a cluster": {"on_each_member's_sign": {"agree": 2, "disagree": 0}, "on_each_pair's_order": {"agree": 0, "disagree": 0, "too_close_to_tell": 1}}, "all methods": {"on_each_member's_sign": {"agree": 0, "disagree": 2}, "on_each_pair's_order": {"agree": 0, "disagree": 0, "too_close_to_tell": 1}}, "HSE06-D3(BJ) against r²SCAN+rVV10": {"on_each_member's_sign": {"agree": 2, "disagree": 0}, "on_each_pair's_order": {"agree": 1, "disagree": 0}, "mean_difference": -0.185, "mean_absolute_difference_as_percent_of_the_mean_size": 69.8, "mean_absolute_difference_in_changes_between_members_as_percent_of_their_mean_size": 60.0}, "rev-vdW-DF2 against r²SCAN+rVV10": {"on_each_member's_sign": {"agree": 2, "disagree": 0}, "on_each_pair's_order": {"agree": 0, "disagree": 0, "too_close_to_tell": 1}, "mean_difference": 0.05, "mean_absolute_difference_as_percent_of_the_mean_size": 18.9, "mean_absolute_difference_in_changes_between_members_as_percent_of_their_mean_size": 40.0}, "RPBE against r²SCAN+rVV10": {"on_each_member's_sign": {"agree": 0, "disagree": 2}, "on_each_pair's_order": {"agree": 0, "disagree": 0, "too_close_to_tell": 1}, "mean_difference": 0.485, "mean_absolute_difference_as_percent_of_the_mean_size": 183.0, "mean_absolute_difference_in_changes_between_members_as_percent_of_their_mean_size": 60.0}}}, {"quantity": "the adsorption energy, in eV", "methods_and_checks": [{"for": ["H"], "about": "Plane-wave PAW DFT on slabs in the DFT code, with no zero-point terms. A learned potential proposed the structures, r²SCAN+rVV10 converged them, and any other method is a single point on those. This sort of step missed our check against measurements. Against 3 measured activation energies of hydrides' and HCl's sticking on Si(001) and Ge(001), with zero-point terms added and the lowest of our mechanisms for each, r²SCAN+rVV10 was off by 0.33 eV on average (98% of their mean size), and too low in each. On the same structures the error was 0.26 eV (77%) in HSE06-D3(BJ), 0.21 eV (62%) in rev-vdW-DF2, 0.19 eV (57%) in RPBE. An apparent activation energy of sticking is only a rough measure of the saddle's energy from the gas. RPBE has no dispersion term, so can put a state that dispersion binds, as it does a large adsorbed molecule, far too high. The methods' agreement is therefore also counted without it. A value “on a cluster” is a hybrid's on the slab, corrected to the named method on a cluster that is cut from it, and so isn't independent of that hybrid's."}, {"for": ["none"], "about": "Plane-wave PAW DFT on slabs in the DFT code, with no zero-point terms. A learned potential proposed the structures, r²SCAN+rVV10 converged them, and any other method is a single point on those. This sort of step missed our check against measurements. Against 3 measured activation energies of hydrides' and HCl's sticking on Si(001) and Ge(001), with zero-point terms added and the lowest of our mechanisms for each, r²SCAN+rVV10 was off by 0.33 eV on average (98% of their mean size), and too low in each. On the same structures the error was 0.26 eV (77%) in HSE06-D3(BJ), 0.21 eV (62%) in rev-vdW-DF2, 0.19 eV (57%) in RPBE. An apparent activation energy of sticking is only a rough measure of the saddle's energy from the gas. RPBE has no dispersion term, so can put a state that dispersion binds, as it does a large adsorbed molecule, far too high. The methods' agreement is therefore also counted without it."}], "members": [{"member": "H", "note": "Its own record lists a doubt. In one of its states a bare dimer is flat, and the methods disagree on what that costs.", "r²SCAN+rVV10": -0.36, "HSE06-D3(BJ)": -0.55, "rev-vdW-DF2": -0.37, "RPBE": 0.31}, {"member": "none", "note": "Its own record lists a doubt.", "r²SCAN+rVV10": -0.63, "HSE06-D3(BJ)": -0.83, "rev-vdW-DF2": -0.6, "RPBE": 0.08}], "agreement": {"margin": 0.03, "all methods but RPBE": {"on_each_member's_sign": {"agree": 2, "disagree": 0}, "on_each_pair's_order": {"agree": 1, "disagree": 0}}, "all methods": {"on_each_member's_sign": {"agree": 0, "disagree": 2}, "on_each_pair's_order": {"agree": 1, "disagree": 0}}, "HSE06-D3(BJ) against r²SCAN+rVV10": {"on_each_member's_sign": {"agree": 2, "disagree": 0}, "on_each_pair's_order": {"agree": 1, "disagree": 0}, "mean_difference": -0.195, "mean_absolute_difference_as_percent_of_the_mean_size": 39.4, "mean_absolute_difference_in_changes_between_members_as_percent_of_their_mean_size": 3.7}, "rev-vdW-DF2 against r²SCAN+rVV10": {"on_each_member's_sign": {"agree": 2, "disagree": 0}, "on_each_pair's_order": {"agree": 1, "disagree": 0}, "mean_difference": 0.01, "mean_absolute_difference_as_percent_of_the_mean_size": 4.0, "mean_absolute_difference_in_changes_between_members_as_percent_of_their_mean_size": 14.8}, "RPBE against r²SCAN+rVV10": {"on_each_member's_sign": {"agree": 0, "disagree": 2}, "on_each_pair's_order": {"agree": 1, "disagree": 0}, "mean_difference": 0.69, "mean_absolute_difference_as_percent_of_the_mean_size": 139.4, "mean_absolute_difference_in_changes_between_members_as_percent_of_their_mean_size": 14.8}}}, {"quantity": "the reaction energy, in eV", "methods_and_checks": [{"for": ["H"], "about": "Plane-wave PAW DFT on slabs in the DFT code, with no zero-point terms. A learned potential proposed the structures, r²SCAN+rVV10 converged them, and any other method is a single point on those. This sort of step missed our check against measurements. Against 3 measured activation energies of hydrides' and HCl's sticking on Si(001) and Ge(001), with zero-point terms added and the lowest of our mechanisms for each, r²SCAN+rVV10 was off by 0.33 eV on average (98% of their mean size), and too low in each. On the same structures the error was 0.26 eV (77%) in HSE06-D3(BJ), 0.21 eV (62%) in rev-vdW-DF2, 0.19 eV (57%) in RPBE. An apparent activation energy of sticking is only a rough measure of the saddle's energy from the gas. RPBE has no dispersion term, so can put a state that dispersion binds, as it does a large adsorbed molecule, far too high. The methods' agreement is therefore also counted without it. A value “on a cluster” is a hybrid's on the slab, corrected to the named method on a cluster that is cut from it, and so isn't independent of that hybrid's."}, {"for": ["none"], "about": "Plane-wave PAW DFT on slabs in the DFT code, with no zero-point terms. A learned potential proposed the structures, r²SCAN+rVV10 converged them, and any other method is a single point on those. This sort of step missed our check against measurements. Against 3 measured activation energies of hydrides' and HCl's sticking on Si(001) and Ge(001), with zero-point terms added and the lowest of our mechanisms for each, r²SCAN+rVV10 was off by 0.33 eV on average (98% of their mean size), and too low in each. On the same structures the error was 0.26 eV (77%) in HSE06-D3(BJ), 0.21 eV (62%) in rev-vdW-DF2, 0.19 eV (57%) in RPBE. An apparent activation energy of sticking is only a rough measure of the saddle's energy from the gas. RPBE has no dispersion term, so can put a state that dispersion binds, as it does a large adsorbed molecule, far too high. The methods' agreement is therefore also counted without it."}], "members": [{"member": "H", "note": "Its own record lists a doubt. In one of its states a bare dimer is flat, and the methods disagree on what that costs.", "r²SCAN+rVV10": -2.38, "CCSD(T) on a cluster": -2.37, "HSE06-D3(BJ)": -2.54, "rev-vdW-DF2": -2.21, "RPBE": -1.67, "ωB97M-V on a cluster": -2.52}, {"member": "none", "note": "Its own record lists a doubt.", "r²SCAN+rVV10": -2.34, "HSE06-D3(BJ)": -2.55, "rev-vdW-DF2": -2.15, "RPBE": -1.6}], "agreement": {"margin": 0.03, "all methods but CCSD(T) on a cluster and RPBE and ωB97M-V on a cluster": {"on_each_member's_sign": {"agree": 2, "disagree": 0}, "on_each_pair's_order": {"agree": 0, "disagree": 0, "too_close_to_tell": 1}}, "all methods": {"on_each_member's_sign": {"agree": 2, "disagree": 0}, "on_each_pair's_order": {"agree": 0, "disagree": 0, "too_close_to_tell": 1}}, "HSE06-D3(BJ) against r²SCAN+rVV10": {"on_each_member's_sign": {"agree": 2, "disagree": 0}, "on_each_pair's_order": {"agree": 0, "disagree": 0, "too_close_to_tell": 1}, "mean_difference": -0.185, "mean_absolute_difference_as_percent_of_the_mean_size": 7.8, "mean_absolute_difference_in_changes_between_members_as_percent_of_their_mean_size": 125.0}, "rev-vdW-DF2 against r²SCAN+rVV10": {"on_each_member's_sign": {"agree": 2, "disagree": 0}, "on_each_pair's_order": {"agree": 1, "disagree": 0}, "mean_difference": 0.18, "mean_absolute_difference_as_percent_of_the_mean_size": 7.6, "mean_absolute_difference_in_changes_between_members_as_percent_of_their_mean_size": 50.0}, "RPBE against r²SCAN+rVV10": {"on_each_member's_sign": {"agree": 2, "disagree": 0}, "on_each_pair's_order": {"agree": 1, "disagree": 0}, "mean_difference": 0.725, "mean_absolute_difference_as_percent_of_the_mean_size": 30.7, "mean_absolute_difference_in_changes_between_members_as_percent_of_their_mean_size": 75.0}}}]}